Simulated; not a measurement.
{"formula": "Ca2AgFeO3Se", "space_group": "P4/nmm", "property": "orbital make-up of the electronic states", "method": {"name": "r²SCAN, with Löwdin's projections of the states", "program": "our DFT code", "known_error": "In our tests on 61 crystals, our DFT code and VASP agreed within 0.05 eV on a centre and 1 point on a share nine times in ten, but another choice of orbitals often changes a share by 10 to 60% of itself, and typically moves a centre by 0.1 eV, or by 0.3 for an early metal's d and 0.7 for a metal's p."}, "notes": ["Our DFT code projects the states on free atoms' orbitals, made orthogonal by Löwdin's method, and our own script averages over energy, so counts and shares are approximate.", "A shell's centre is the mean energy of the middle 80% of its filled states, over all its element's atoms, and its marks are the means around their 10% and 90% points. Its count includes its share of the bonds, so a formally empty shell has one too.", "What a shell has below the lowest energy that is counted, as in the 2s bands of N, O and F, is left out, so its count can be short.", "Energies are from the valence-band top, and states are counted down to −12 eV. A shell may have gaps between its marks, so its centre is a mean and needn't be a level. Weight in a distant band can pull a mark far out, and the centre too.", "The shares of the highest filled and the lowest empty state are means over any states that are degenerate with them. Those within 0.3 eV can differ, since a flatter band nearby can outweigh that state.", "The rest of the states lies in shells that aren't named, such as most elements' outer s, or in no orbital, as between the atoms. Most metals' empty p shells aren't projected on, so their neighbours' counts and shares take in part of that weight.", "The empty d shell of Ca is projected on for the shares, and not for the counts.", "The d shell of Ca is wide enough to take in part of the neighbours' states, so its weight in the filled states can be too high.", "These states are calculated without spin–orbit coupling, which would split Se 4p.", "The remaining notes are on the crystal's structure and ground state.", "r²SCAN can choose the wrong magnetic order, or give one to a crystal that really has none."], "caution": "The crystal's structure or ground state is in some doubt; see the notes after the results.", "structure": {"origin_choice": 2, "cell": {"a": 3.877, "c": 16.014}, "sites": [["Ag", "2a", 0.75, 0.25, 0], ["Ca", "2c", 0.25, 0.25, 0.2136], ["Ca", "2c", 0.25, 0.25, 0.4191], ["Fe", "2c", 0.25, 0.25, 0.6747], ["O", "2c", 0.25, 0.25, 0.5577], ["O", "4f", 0.75, 0.25, 0.3053], ["Se", "2c", 0.25, 0.25, 0.8755]], "relaxed_in": "r²SCAN", "starting_structure": "a calculated one from the Open Quantum Materials Database"}, "values": {"filled_shells": {"Ag 4d": {"electrons_per_atom": 9.8, "centre_eV": -3.92, "lower_mark_eV": -5.2, "upper_mark_eV": -2.0}, "Fe 3d": {"electrons_per_atom": 5.8, "centre_eV": -4.41, "lower_mark_eV": -6.2, "upper_mark_eV": -1.2}, "O 2p": {"electrons_per_atom": 5.3, "centre_eV": -3.46, "lower_mark_eV": -5.8, "upper_mark_eV": -1.6}, "Se 4p": {"electrons_per_atom": 5.1, "centre_eV": -2.3, "lower_mark_eV": -4.9, "upper_mark_eV": -0.5}}, "shares_within_0.3_eV_of_the_valence_band_top_percent": {"Se 4p": 75, "Ag 4d": 12, "Ca 3d": 6, "O 2p": 4, "Fe 3d": 1, "the rest": 2}, "shares_within_0.3_eV_of_the_conduction_band_bottom_percent": {"Fe 3d": 82, "O 2p": 13, "Ca 3d": 3, "the rest": 2}, "shares_of_the_highest_filled_state_percent": {"Se 4p": 81, "Ag 4d": 13, "Ca 3d": 4, "O 2p": 1, "the rest": 1}, "shares_of_the_lowest_empty_state_percent": {"Fe 3d": 86, "O 2p": 8, "Ca 3d": 4, "the rest": 2}}, "ground_state": {"method": "r²SCAN", "program": "our DFT code", "energy_above_hull_meV_per_atom": 26, "magnetic_order": "antiferromagnetic"}, "notes_on_the_results": {"notes": ["The remaining notes are on the crystal's structure and ground state.", "Without a U, the gap in r²SCAN of a compound with moments on an open d shell can be several times too narrow."]}, "run_times": {"this_property": ["Our DFT code, r²SCAN single point with density of states, 2 runs (32 atoms, 75 k-points, 400-point k-mesh for the density of states, spin-polarised): 91 s each on 16 vCPUs (AMD EPYC).", "Of these, the runs added for the analysis of the shells (methods run: r²SCAN) used 24 vCPU-minutes.", "Of these, the runs added for the analysis of the band edges (methods run: r²SCAN) used 24 vCPU-minutes.", "A calculation may also rest on runs that weren't added for it."]}}